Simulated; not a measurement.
{"what": "The least recoil energy that knocks Al off a surface, as in sputtering and in the ion step of plasma atomic layer etching", "surface": "fluorinated α-Al₂O₃(0001), with 15.3 bridging F per nm²", "kick": "It's given to the Al atom, along the outward normal.", "series": "Other records change the material, its ending, the modifier, its coverage, the kicked atoms or the angle.", "method": "Born–Oppenheimer molecular dynamics in plane-wave PAW DFT, with r²SCAN in VASP, a cutoff of 400 eV and no dipole correction. It has Γ alone, Gaussian smearing of 0.08 eV, whose free energy it follows, and the PAW files Al, F and O.", "search": "The kicked atoms are given one common velocity, and the rest start still, at 0 K. Velocity Verlet moves them on VASP's forces, with no thermostat and a time step that keeps each move under about 0.1 Å. As bonds stretch, the electrons are solved again from spin-polarised starts, and a lower state is taken. A trial near the threshold then goes back to about where that state became the lower. The energy that it still gains is added to the outward motion of the kicked atoms and their ligands. A trial ends once the leading atom has turned back, or has come clear, with whatever it carries, by 2.5 Å more than the covalent radii's sum and at least 4 Å, or by 0.8 Å less once it's over the whole slab and pulled by under 0.2 eV/Å. One that does neither in 1.6 ps or 700 steps, or that nears the slab's next image, counts as not leaving. One that is clear counts as leaving if it has energy to spare. That is its kinetic energy along the normal, less the binding that remains and the numerical drift of the total energy, of which a hot molecule, or one with atoms that weren't kicked, is charged only its rise's share. The binding comes from the slab and the fragment calculated apart, each neutral and as it stands. Kicks are tried until one that takes it off and one that doesn't lie within 6%. That assumes that a stronger kick never does less, which can fail where the atom runs into others or can take them with it. Where that seemed likely, a weaker kick was tried too.", "limits": "This is one site and one direction, and counts only the first flight. What leaves is taken to be neutral, and the electrons stay in their lowest state that was found. Their total spin is free to change, which a real flight may be too quick for, and would then cost more. There are no vibrations, which would spread the threshold, and no spin–orbit coupling, which would lower it for a heavy open-shell atom. It isn't the ion energy at which sputtering begins, since an ion passes on only part of its energy, and that has to be turned outwards.", "check_against_measurements": "Three thresholds in r²SCAN were checked against electron-beam damage. A threshold's largest part is the energy to free an atom, which was checked by 24 elements' cohesive energies, without zero-point or spin–orbit terms. In r²SCAN those are a mean of 0.36 eV (6%) off, and the differences between elements 0.51 eV (25%), of which 94% have the right sign. The three thresholds meet the marks that were set beforehand, and those differences miss theirs, of 20%. Neither check has a surface of this sort, so it's unchecked.", "slab": "Al₄₂F₄₂O₄₂, over 137 Å². The slab was cut from the bulk crystal, with 4 Al–O₃–Al layers, of which the lowest is held. Each outer Al and its three O were replaced by three F. Its back has the same ending, which is held too. Its lattice is r²SCAN+rVV10's, from our DFT code. Its free atoms were relaxed in r²SCAN in VASP, to a largest force of 0.02 eV/Å.", "threshold_in_r²SCAN": {"eV": 6.21, "between_eV": [6.107, 6.357], "found": "where the spare energy vanishes, by interpolation", "the_Al_leaves_just_above_it_as": "AlF₃"}, "the_kicked_atoms": {"about": "In r²SCAN, before the kick. Bonds are judged by distance, up to 1.25 times the covalent radii's sum, but none is counted between a compound's cations, and only one for an H on a non-metal. Bader's charges scatter by about 0.1 e between like atoms.", "kicked_mass_Da": 27.0, "depth_of_the_Al_under_the_highest_atom_Å": 0.84, "bonds_to_the_rest_Å": {"Al–O": [1.92, 1.92, 1.92], "Al–F": [1.76, 1.76, 1.76]}, "in_the_way": "Going straight, a kicked Al would pass 1.55 Å from F 105. They're 1.76 Å apart at rest, and their covalent radii sum to 1.78. That atom is carried off too.", "Bader_charges_e": {"the_kicked_Al": 2.52, "mean_of_the_atoms_that_hold_it": {"F": -0.86, "O": -1.66}}, "the_slab's_gap_on_these_k_points_eV": 7.76}, "frozen_removal_energy": {"about": "The energy to take the kicked atoms far away with every atom frozen, theirs and the slab's, as single points on the r²SCAN structure. The slab and the free atoms are each neutral, and each the lowest that a few starting spins led to. The other methods start from r²SCAN's electronic states, and only rVV10 has long-range dispersion. Nothing relaxes, so it's more than a desorption energy.", "eV": {"r²SCAN": 19.0, "r²SCAN+rVV10": 19.16, "PBEsol": 18.35, "RPBE": 16.65, "HSE06": 19.45}, "the_methods": "agree that it costs energy", "spread_eV": 2.8, "spread_%_of_r²SCAN's": 14.7, "moments_in_r²SCAN_μB": {"free Al": 1, "the slab that is left": 3.0}}, "trials_in_r²SCAN": [{"kick_eV": 5.191, "outcome": "the Al turned back", "after_fs": 132, "steps_calculated": 48, "highest_rise_Å": 1.36, "drift_of_the_total_energy_%_of_the_kick": 3.2}, {"kick_eV": 6.107, "outcome": "AlF₃ comes clear, but would fall back", "after_fs": 288, "steps_calculated": 101, "highest_rise_Å": 3.33, "spare_eV": -0.15, "drift_of_the_total_energy_%_of_the_kick": 6.5}, {"kick_eV": 6.357, "outcome": "AlF₃ leaves", "after_fs": 203, "steps_calculated": 73, "highest_rise_Å": 2.96, "binding_that_remains_eV": -0.08, "spare_eV": 0.22, "drift_of_the_total_energy_%_of_the_kick": 4.2}, {"kick_eV": 6.618, "outcome": "AlF₃ leaves", "after_fs": 190, "steps_calculated": 69, "highest_rise_Å": 3.23, "binding_that_remains_eV": -0.01, "spare_eV": 0.33, "drift_of_the_total_energy_%_of_the_kick": 3.2}, {"kick_eV": 7.171, "outcome": "AlF₃ leaves", "after_fs": 152, "steps_calculated": 57, "highest_rise_Å": 3.28, "kinetic_energy_along_the_normal_eV": 0.77, "binding_that_remains_eV": 0.04, "spare_eV": 0.61, "drift_of_the_total_energy_%_of_the_kick": 2.7}, {"kick_eV": 8.42, "outcome": "AlF₃ leaves", "after_fs": 103, "steps_calculated": 43, "highest_rise_Å": 2.66, "kinetic_energy_along_the_normal_eV": 1.54, "binding_that_remains_eV": -0.04, "spare_eV": 1.45, "drift_of_the_total_energy_%_of_the_kick": 2.2}, {"kick_eV": 11.61, "outcome": "AlF₃ leaves", "after_fs": 91, "steps_calculated": 48, "highest_rise_Å": 2.91, "kinetic_energy_along_the_normal_eV": 2.82, "binding_that_remains_eV": -0.05, "spare_eV": 2.76, "drift_of_the_total_energy_%_of_the_kick": 1.4}, {"kick_eV": 14.38, "outcome": "AlF₃ leaves", "after_fs": 95, "steps_calculated": 56, "highest_rise_Å": 3.13, "kinetic_energy_along_the_normal_eV": 3.04, "binding_that_remains_eV": -0.08, "spare_eV": 3.2, "gained_by_changes_of_spin_state_eV": 0.04, "drift_of_the_total_energy_%_of_the_kick": -0.8}, {"kick_eV": 16.0, "outcome": "AlF₃ leaves", "after_fs": 94, "steps_calculated": 59, "highest_rise_Å": 3.16, "kinetic_energy_along_the_normal_eV": 2.87, "binding_that_remains_eV": -0.02, "spare_eV": 2.93, "gained_by_changes_of_spin_state_eV": 0.05, "drift_of_the_total_energy_%_of_the_kick": -0.4}, {"kick_eV": 23.84, "outcome": "Al comes clear, but would fall back", "after_fs": 76, "steps_calculated": 67, "highest_rise_Å": 5.71, "kinetic_energy_along_the_normal_eV": 2.99, "binding_that_remains_eV": 4.21, "spare_eV": -1.14, "gained_by_changes_of_spin_state_eV": 0.04, "drift_of_the_total_energy_%_of_the_kick": -0.4}, {"kick_eV": 25.15, "outcome": "Al leaves", "after_fs": 66, "steps_calculated": 66, "highest_rise_Å": 5.63, "kinetic_energy_along_the_normal_eV": 4.93, "binding_that_remains_eV": 4.1, "spare_eV": 0.87, "gained_by_changes_of_spin_state_eV": 0.05, "drift_of_the_total_energy_%_of_the_kick": -0.2}, {"kick_eV": 26.9, "outcome": "Al leaves", "after_fs": 58, "steps_calculated": 62, "highest_rise_Å": 5.55, "kinetic_energy_along_the_normal_eV": 7.07, "binding_that_remains_eV": 3.94, "spare_eV": 3.15, "gained_by_changes_of_spin_state_eV": 0.27, "drift_of_the_total_energy_%_of_the_kick": -0.1}], "the_slowest_flight_that_left": {"about": "In r²SCAN, after the kick of 6.357 eV. The rise, the kinetic energy and the pull are along the normal, for the centre of mass of the kicked atoms with any ligands that hung on them, less any that have broken away. Their moment is that within the PAW spheres, which hold only part of it.", "columns": ["fs", "rise_Å", "kinetic_energy_eV", "the_cell's_potential_energy_eV", "pull_back_eV_per_Å", "moment_μB"], "rows": [[8.48, 0.53, 4.06, 2.06, 6.22, 0.0], [20.62, 1.05, 1.59, 3.26, 3.52, 0.0], [41.24, 1.5, 0.22, 3.96, 1.93, 0.0], [95.24, 2.01, 0.36, 4.84, -0.18, 0.0], [128.24, 2.53, 0.26, 5.77, 1.22, 0.0]], "hardest_pull_eV_per_Å": 6.36, "at_a_rise_of_Å": 0.44, "as_AlF₃_comes_clear": {"angle_from_the_normal_deg": 1, "kinetic_energy_of_its_sideways_motion_eV": 0.0, "kinetic_energy_of_its_rotation_and_vibration_eV": 0.4, "kinetic_energy_of_the_slab_eV": 0.3, "largest_move_of_an_atom_of_the_slab_Å": 0.37}}, "least_energy_of_a_particle_that_could_give_the_kick": {"about": "By the kinematics of one elastic head-on collision, from the r²SCAN threshold. They hold only for one direct hit from behind the atom, as by an electron that has crossed a thin foil, and aren't thresholds for a plasma's ions.", "an_ion_eV": {"He": 13.8, "Ne": 6.34, "Ar": 6.45, "Kr": 8.42, "Xe": 11.0}, "an_electron_keV": 71.3}, "tests_of_the_method": {"The frozen removal energy in r²SCAN on a shifted 2×2 mesh": {"eV": 19.01, "difference_eV": 0.0, "difference_%": 0.0}}, "structure": {"about": "In Å, with atoms counted from 0.", "cell": [[12.576, 0.0, 0.0], [-6.288, 10.891, 0.0], [0.0, 0.0, 20.3]], "symbols": ["F", "F", "F", "F", "F", "F", "F", "F", "F", "F", "F", "F", "F", "F", "F", "F", "F", "F", "F", "F", "F", "Al", "Al", "Al", "Al", "Al", "Al", "Al", "Al", "Al", "Al", "Al", "Al", "Al", "Al", "O", "O", "O", "O", "O", "O", "O", "O", "O", "O", "O", "O", "O", "O", "O", "O", "O", "O", "O", "O", "O", "Al", "Al", "Al", "Al", "Al", "Al", "Al", "Al", "Al", "Al", "Al", "Al", "Al", "Al", "O", "O", "O", "O", "O", "O", "O", "O", "O", "O", "O", "O", "O", "O", "O", "O", "O", "O", "O", "O", "O", "Al", "Al", "Al", "Al", "Al", "Al", "Al", "Al", "Al", "Al", "Al", "Al", "Al", "Al", "F", "F", "F", "F", "F", "F", "F", "F", "F", "F", "F", "F", "F", "F", "F", "F", "F", "F", "F", "F", "F"], "positions": [[10.91, 0.64, 2.0], [2.077, 10.684, 2.0], [-0.618, 2.905, 2.0], [9.472, 2.679, 2.0], [0.489, 5.791, 2.0], [-2.563, 5.307, 2.0], [4.082, 8.903, 2.0], [4.981, 4.235, 2.0], [-1.516, 7.573, 2.0], [-4.002, 7.347, 2.0], [5.521, 6.863, 2.0], [2.975, 6.017, 2.0], [6.568, 9.129, 2.0], [-0.409, 10.459, 2.0], [1.928, 3.751, 2.0], [-3.462, 9.975, 2.0], [7.466, 4.461, 2.0], [6.419, 2.195, 2.001], [1.03, 8.419, 2.001], [3.873, 1.349, 2.001], [1.388, 1.123, 2.001], [3.594, 10.373, 2.824], [4.492, 5.705, 2.824], [0.001, 7.261, 2.824], [-4.49, 8.817, 2.824], [8.984, 4.149, 2.824], [5.391, 1.038, 2.824], [0.899, 2.593, 2.824], [10.78, 2.075, 3.151], [-2.694, 6.742, 3.152], [5.39, 8.298, 3.151], [1.798, 5.186, 3.152], [0.899, 9.854, 3.152], [2.696, 0.519, 3.151], [6.289, 3.631, 3.152], [4.215, 7.147, 4.065], [2.286, 2.112, 4.066], [7.873, 3.188, 4.066], [6.975, 7.856, 4.065], [9.605, 0.924, 4.065], [4.28, 0.077, 4.066], [-0.212, 1.632, 4.065], [-4.767, 10.259, 4.066], [-1.11, 6.3, 4.065], [2.483, 9.412, 4.065], [0.622, 4.035, 4.066], [-0.276, 8.703, 4.065], [5.114, 2.48, 4.065], [10.371, 3.668, 4.065], [4.981, 9.891, 4.065], [5.879, 5.224, 4.065], [6.778, 0.556, 4.066], [-3.103, 8.335, 4.065], [1.388, 6.78, 4.065], [8.707, 5.591, 4.065], [3.382, 4.744, 4.066], [8.085, 1.556, 4.882], [-0.898, 4.668, 4.882], [2.695, 7.779, 4.882], [3.594, 3.112, 4.882], [-1.796, 9.335, 4.882], [0.001, 0.0, 4.882], [7.187, 6.224, 4.882], [8.983, 4.149, 5.424], [0.001, 7.261, 5.425], [5.39, 1.038, 5.424], [0.899, 2.594, 5.424], [4.492, 5.705, 5.424], [3.594, 10.372, 5.424], [-4.491, 8.817, 5.424], [0.214, 5.628, 6.242], [-2.285, 5.15, 6.242], [1.112, 0.961, 6.242], [6.565, 9.448, 6.242], [2.972, 6.336, 6.242], [9.197, 2.517, 6.242], [-1.52, 7.892, 6.242], [5.799, 6.706, 6.242], [11.189, 0.483, 6.242], [-0.684, 10.296, 6.242], [3.87, 1.669, 6.242], [-0.622, 3.225, 6.242], [3.807, 8.74, 6.242], [1.308, 8.262, 6.242], [6.697, 2.039, 6.242], [2.206, 3.594, 6.242], [8.361, 0.113, 6.242], [-3.184, 9.818, 6.242], [4.706, 4.073, 6.242], [7.463, 4.781, 6.242], [8.299, 7.184, 6.242], [10.78, 2.075, 7.163], [1.797, 5.187, 7.163], [-2.694, 6.742, 7.163], [2.696, 0.519, 7.163], [5.391, 8.298, 7.164], [0.899, 9.854, 7.164], [6.289, 3.631, 7.163], [3.594, 3.112, 7.476], [-0.897, 4.668, 7.476], [2.695, 7.78, 7.476], [-1.796, 9.335, 7.476], [8.085, 1.556, 7.476], [0.001, 0.0, 7.475], [7.187, 6.223, 7.476], [3.107, 4.581, 8.311], [-1.926, 3.512, 8.31], [0.618, 4.355, 8.311], [-2.825, 8.179, 8.31], [2.565, 1.956, 8.31], [1.667, 6.624, 8.311], [-1.384, 6.137, 8.31], [-4.772, 10.578, 8.311], [9.601, 1.243, 8.31], [4.211, 7.467, 8.311], [5.26, 9.735, 8.31], [-0.281, 9.022, 8.311], [7.057, 0.4, 8.311], [-2.283, 10.804, 8.311], [-0.486, 1.469, 8.311], [2.209, 9.248, 8.311], [6.7, 7.692, 8.311], [5.109, 2.799, 8.311], [7.598, 3.025, 8.311], [8.702, 5.911, 8.31], [6.158, 5.068, 8.311]], "held_atoms": [0, 1, 2, 3, 4, 5, 6, 7, 8, 9, 10, 11, 12, 13, 14, 15, 16, 17, 18, 19, 20, 21, 22, 23, 24, 25, 26, 27], "kicked_atoms": [98], "direction_of_the_kick": [0, 0, 1], "moves_of_over_0.2_Å_by_the_end_of_the_trial_at_6.357_eV": {"Al 59": [0.0, 0.0, 0.25], "Al 98": [-0.01, 0.0, 2.92], "F 105": [0.33, 0.05, 2.24], "F 109": [-0.22, 0.26, 2.29], "F 110": [0.26, -0.26, -0.01], "F 112": [0.09, 0.35, -0.01], "F 122": [-0.13, -0.32, 2.24], "F 123": [-0.34, -0.1, -0.01]}}, "run_times": ["r²SCAN relaxation in VASP (126 atoms): 277 s on 32 vCPUs (AMD EPYC).", "single point in VASP (r²SCAN), 15 runs (122 to 126 atoms): 96 to 2,087 s each on 32 vCPUs (AMD EPYC, Intel Xeon).", "single points of a free atom or molecule in VASP, in several spin states (r²SCAN), 9 runs (1 to 4 atoms): 30 to 69 s each on 16 vCPUs (AMD EPYC, Intel Xeon).", "a leg of a r²SCAN trajectory in VASP, 25 runs (126 atoms): 319 to 5,108 s each on 32 vCPUs (AMD EPYC, Intel Xeon).", "single points in VASP (r²SCAN, r²SCAN+rVV10, PBEsol, RPBE), 2 runs (125 to 126 atoms): 263 to 269 s each on 32 vCPUs (AMD EPYC, Intel Xeon).", "single points of a free atom or molecule in VASP, in several spin states (r²SCAN, r²SCAN+rVV10, PBEsol, RPBE) (1 atoms): 40 s on 16 vCPUs (AMD EPYC).", "r²SCAN single point in VASP, with Bader's charges by critic2 (126 atoms): 146 s on 32 vCPUs (AMD EPYC).", "single points in VASP (r²SCAN, HSE06), 2 runs (125 to 126 atoms): 873 to 1,165 s each on 32 vCPUs (AMD EPYC).", "single points of a free atom or molecule in VASP, in several spin states (r²SCAN, HSE06) (1 atoms): 40 s on 16 vCPUs (AMD EPYC)."]}